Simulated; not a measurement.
{"material": "Sr₀.₅Pb₀.₅Hf₀.₅Ti₀.₅O₃/CaHf₀.₅Ti₀.₅O₃ on SrTiO₃(001)", "family": "junctions of perovskite oxides", "design": {"substrate": "SrTiO3", "face": "001", "first": "Sr0.5Pb0.5Hf0.5Ti0.5O3", "second": "CaHf0.5Ti0.5O3"}, "junction": "Sr₀.₅Pb₀.₅Hf₀.₅Ti₀.₅O₃/CaHf₀.₅Ti₀.₅O₃ on SrTiO₃(001)", "structure": "perovskite", "substrate": "SrTiO₃", "face": "(001)", "method": {"program": "dft", "version": "0.2.0 for most permittivities and relaxations of superlattices", "settings": "PAW at 520 eV. Each layer is relaxed in r²SCAN as a strained bulk crystal. Its band edges are those of a dielectric-dependent hybrid, which is PBE0 with its share of exact exchange set once to the inverse of the layer's electronic permittivity in r²SCAN. r²SCAN adds the shifts from a finer k-mesh and from spin–orbit coupling. The potentials at the atoms of an r²SCAN superlattice line up the two layers, whose middles are held while the interfaces relax, and the barriers are the mean of its two interfaces'."}, "check_against_measurements": {"summary": "The barrier for holes was compared with five measured junctions (Schafranek et al., 2011; Treske et al., 2015; Baniecki et al., 2017; Kim et al., 2019; Hoffmann et al., 2026), which are too few for a verdict. Two of the five are photoemission values that their authors think 0.3 and 0.4 eV too small, and two more junctions were left out since laboratories disagree. Its mean error was 0.58 eV in a value, more than the measured values' mean size of 0.34 eV, and 0.43 eV in a change between two junctions, which beats predicting no change (0.73 eV) only through one of the five. Two barriers calculated as 1.1 eV were measured as 0.16 and 0.30 eV, and one calculated as −0.54 eV as 0.15 eV. HSE06, which hadn't been chosen beforehand, did better on the same five, with 0.37 eV in a value and 0.16 eV in a change. The barrier for electrons did worse than predicting no change, with a mean error of 1.2 eV on six junctions, whose values were derived from valence offsets and gaps, or from tunnelling fits that their authors call underestimates (Kim et al., 2017 and 2019; Cho et al., 2021). Alloys and the gaps are unchecked.", "properties": {"barrier for holes": {"bar": "missed, with too few cases, an error in a change of 0.43 eV, against a bar of 0.35 and 0.73 for predicting no change, and an error in a value of 0.58 eV, against a bar of 0.17", "least_change_taken_as_resolved": "0.75 eV"}}, "failed": {"barrier for electrons": "an error in a change of 0.83 eV, against a bar of 0.13 and 0.27 for predicting no change"}}, "warnings": "An alloy is one small ordered cell, the interfaces are undoped, and the atoms don't vibrate. Whether a layer could be grown, or would relax its strain, separate or take another structure, is untested. Each bulk layer keeps a centre of inversion, so a ferroelectric is calculated unpolarised. The superlattice's free planes can polarise. In five junctions with a titanate, barring their moves in the plane changed the r²SCAN line-up by up to 0.05 eV. Relaxed in the DFT code's r²SCAN, eleven alloys' lattice constants lay from 0.1% below to 0.8% above the interpolated ones, so an alloy's strains can be out by that much. Two B cations in equal amounts are in rock-salt order, whose gap may be far from a random alloy's. The layers share an AO plane at one interface and a BO₂ plane at the other, and the barriers are the mean of the two. Those planes leave no charge even where the cations' valences differ, so any electron gas is left out.", "definitions": "The barrier for electrons is the second layer's conduction edge less the first's, and that for holes is the first's valence edge less the second's. Of the four methods, the last is the result, and the only one that the check against measurements speaks of. The substrate only sets the lattice in the plane. Strain is positive under tension, against a lattice that in an alloy is interpolated linearly between calculated ones.", "barriers_from_the_first_layer_into_the_second_eV": {"r²SCAN": {"electrons": 0.184, "holes": 0.822}, "HSE06": {"electrons": 0.208, "holes": 1.12}, "dielectric-dependent hybrid": {"electrons": 0.323, "holes": 1.22}, "that hybrid with spin–orbit coupling": {"electrons": 0.351, "holes": 1.21}}, "calculated_alignment": "straddling (type I)", "layers": [{"material": "Sr₀.₅Pb₀.₅Hf₀.₅Ti₀.₅O₃", "is_an_ordered_model_of_an_alloy": true, "strains_along_the_cell_vectors_in_the_plane_percent": [-2.57, -2.57], "principal_strains_in_the_plane_percent": [-2.57, -2.57], "strain_along_the_growth_percent": 2.64, "mean_bonds_A": {"Hf–O": 2.064, "Ti–O": 1.958}, "mean_B_O_B_angles_degrees": {"in the plane": 158.6, "across the plane": 180.0}, "electronic_permittivity_r2scan": 5.65, "share_of_exact_exchange": 0.177, "orbitals_of_the_edges_r2scan": {"valence": {"O 2p": 0.742, "Pb 6s": 0.254}, "conduction": {"O 2p": 0.029, "Hf 5d": 0.198, "Ti 3d": 0.758, "Pb 6p": 0.014}}, "gap_eV": {"r²SCAN": 2.401, "HSE06": 3.257, "dielectric-dependent hybrid": 3.395, "that hybrid with spin–orbit coupling": 3.354}, "structure_before_relaxing_A": {"symbols": ["O", "O", "O", "O", "O", "O", "O", "O", "O", "O", "O", "O", "Hf", "Ti", "Ti", "Hf", "Sr", "Pb", "Sr", "Pb"], "cell": [[5.524, 0.0, 0.0], [0.0, 5.524, 0.0], [0.0, 0.0, 8.145502]], "positions": [[1.2429, 1.5191, -0.203627], [4.0049, 1.2429, 0.203627], [1.5191, 4.2811, -0.203627], [4.2811, 4.0049, 0.203627], [0.276214, 0.0, 2.036375], [2.485786, 2.762, 2.036375], [1.5191, 1.2429, 4.276378], [4.2811, 1.5191, 3.869124], [1.2429, 4.0049, 4.276378], [4.0049, 4.2811, 3.869124], [-0.276214, 0.0, 6.109126], [3.038214, 2.762, 6.109126], [0.0, 0.0, 0.0], [2.762, 2.762, 0.0], [0.0, 0.0, 4.072751], [2.762, 2.762, 4.072751], [2.762, 0.0, 2.036375], [0.0, 2.762, 2.036375], [2.762, 0.0, 6.109126], [0.0, 2.762, 6.109126]]}, "structure_after_relaxing_A": {"symbols": ["O", "O", "O", "O", "O", "O", "O", "O", "O", "O", "O", "O", "Hf", "Ti", "Ti", "Hf", "Sr", "Pb", "Sr", "Pb"], "cell": [[5.524, 0.0, 0.0], [0.0, 5.524, 0.0], [-0.000401, -5.2e-05, 8.230517]], "positions": [[1.17476, 1.672047, 8.231044], [3.827953, 1.147862, 6e-05], [1.695646, 4.376086, 8.230457], [4.348838, 3.8519, -0.000527], [-0.000334, -0.000586, 2.099509], [2.76189, 2.762418, 2.015672], [1.613735, 1.066088, 4.114673], [4.4337, 1.586593, 4.115199], [1.089898, 3.937355, 4.115317], [3.909864, 4.45786, 4.115843], [5.523933, 0.000534, 6.131007], [2.761708, 2.76153, 6.214844], [0.0, 0.0, 0.0], [2.762, 2.762, 0.0], [-0.000201, -2.6e-05, 4.115258], [2.761799, 2.761974, 4.115258], [2.761909, -1.6e-05, 2.057845], [-0.000326, 2.762449, 2.057495], [2.76169, -3.7e-05, 6.172671], [-7.5e-05, 2.761499, 6.173022]]}}, {"material": "CaHf₀.₅Ti₀.₅O₃", "is_an_ordered_model_of_an_alloy": true, "strains_along_the_cell_vectors_in_the_plane_percent": [0.05, 0.05], "principal_strains_in_the_plane_percent": [0.05, 0.05], "strain_along_the_growth_percent": -0.07, "mean_bonds_A": {"Hf–O": 2.071, "Ti–O": 1.967}, "mean_B_O_B_angles_degrees": {"in the plane": 150.6, "across the plane": 149.9}, "electronic_permittivity_r2scan": 4.76, "share_of_exact_exchange": 0.21, "orbitals_of_the_edges_r2scan": {"valence": {"O 2p": 0.987}, "conduction": {"O 2p": 0.04, "Hf 5d": 0.199, "Ti 3d": 0.759}}, "gap_eV": {"r²SCAN": 3.407, "HSE06": 4.585, "dielectric-dependent hybrid": 4.938, "that hybrid with spin–orbit coupling": 4.915}, "structure_before_relaxing_A": {"symbols": ["O", "O", "O", "O", "O", "O", "O", "O", "O", "O", "O", "O", "Hf", "Ti", "Ti", "Hf", "Ca", "Ca", "Ca", "Ca"], "cell": [[5.524, 0.0, 0.0], [0.0, 5.524, 0.0], [0.0, 0.0, 7.805455]], "positions": [[1.2429, 1.5191, -0.195133], [4.0049, 1.2429, 0.195133], [1.5191, 4.2811, -0.195133], [4.2811, 4.0049, 0.195133], [0.276204, 0.0, 1.951364], [2.485796, 2.762, 1.951364], [1.2429, 1.5191, 4.097861], [4.0049, 1.2429, 3.707595], [1.5191, 4.2811, 4.097861], [4.2811, 4.0049, 3.707595], [-0.276204, 0.0, 5.854092], [3.038204, 2.762, 5.854092], [0.0, 0.0, 0.0], [2.762, 2.762, 0.0], [0.0, 0.0, 3.902728], [2.762, 2.762, 3.902728], [2.762, 0.0, 1.951364], [0.0, 2.762, 1.951364], [2.762, 0.0, 5.854092], [0.0, 2.762, 5.854092]]}, "structure_after_relaxing_A": {"symbols": ["O", "O", "O", "O", "O", "O", "O", "O", "O", "O", "O", "O", "Hf", "Ti", "Ti", "Hf", "Ca", "Ca", "Ca", "Ca"], "cell": [[5.524, 0.0, 0.0], [0.0, 5.524, 0.0], [-0.033418, 0.0, 7.802737]], "positions": [[1.144023, 1.660977, 7.430006], [3.850827, 1.166321, 0.372572], [1.639755, 4.357679, 7.430165], [4.34656, 3.863023, 0.372731], [0.492695, 0.150277, 2.0059], [2.252596, 2.912277, 1.895469], [1.072119, 1.595679, 4.273941], [3.922732, 1.101023, 3.528638], [1.567851, 4.422977, 4.274099], [4.418464, 3.928321, 3.528796], [4.997887, -0.150277, 5.796837], [3.237987, 2.611723, 5.907268], [0.0, 0.0, 0.0], [2.762, 2.762, 0.0], [-0.016709, 0.0, 3.901368], [2.745291, 2.762, 3.901368], [2.805157, -0.238313, 1.939254], [-0.059866, 2.523687, 1.962115], [2.685426, 0.238313, 5.863483], [0.026448, 3.000313, 5.840622]]}}], "superlattice": {"thicknesses_A": {"CaHf₀.₅Ti₀.₅O₃": 21.5, "Sr₀.₅Pb₀.₅Hf₀.₅Ti₀.₅O₃": 26.7}, "atoms_held": [1, 3, 6, 8, 11, 14, 17, 20, 23, 26, 29, 31, 34, 36, 39, 42, 45, 48, 51, 53, 56, 59, 63, 66, 70, 73, 76, 79, 82, 85, 89, 92, 95, 98, 102, 105, 108, 111, 115, 118], "structure_before_relaxing_A": {"symbols": ["O", "O", "O", "O", "O", "O", "O", "O", "O", "O", "O", "O", "O", "O", "O", "O", "O", "O", "O", "O", "O", "O", "O", "O", "O", "O", "O", "O", "O", "O", "O", "O", "O", "Hf", "Hf", "Hf", "Ti", "Ti", "Ti", "Ti", "Ti", "Hf", "Hf", "Hf", "Ca", "Ca", "Ca", "Ca", "Ca", "Ca", "Ca", "Ca", "Ca", "Ca", "Ca", "O", "O", "O", "O", "O", "O", "O", "O", "O", "O", "O", "O", "O", "O", "O", "O", "O", "O", "O", "O", "O", "O", "O", "O", "O", "O", "O", "O", "O", "O", "O", "O", "O", "O", "O", "O", "O", "O", "O", "Hf", "Hf", "Hf", "Ti", "Ti", "Ti", "Ti", "Ti", "Ti", "Ti", "Hf", "Hf", "Hf", "Sr", "Sr", "Sr", "Pb", "Pb", "Pb", "Sr", "Sr", "Sr", "Sr", "Pb", "Pb", "Pb"], "cell": [[5.524, 0.0, 0.0], [0.0, 5.524, 0.0], [-0.093203, -0.000169, 48.206707]], "positions": [[1.084238, 1.660808, 47.833976], [1.144023, 1.660977, 7.430006], [1.110605, 1.660977, 15.232743], [3.817409, 1.166321, 8.175309], [3.783991, 1.166321, 15.978046], [1.57997, 4.35751, 47.834135], [1.639755, 4.357679, 7.430165], [1.606337, 4.357679, 15.232902], [4.313142, 3.863023, 8.175468], [4.279724, 3.863023, 15.978205], [0.492695, 0.150277, 2.0059], [0.459277, 0.150277, 9.808637], [0.425859, 0.150277, 17.611374], [2.252596, 2.912277, 1.895469], [2.219178, 2.912277, 9.698206], [2.18576, 2.912277, 17.500943], [1.072119, 1.595679, 4.273941], [1.038701, 1.595679, 12.076678], [1.005283, 1.595679, 19.879415], [3.922732, 1.101023, 3.528638], [3.889314, 1.101023, 11.331375], [3.855896, 1.101023, 19.134112], [1.567851, 4.422977, 4.274099], [1.534433, 4.422977, 12.076836], [1.501015, 4.422977, 19.879573], [4.418464, 3.928321, 3.528796], [4.385046, 3.928321, 11.331533], [4.351628, 3.928321, 19.13427], [4.997887, 5.373723, 5.796837], [4.964469, 5.373723, 13.599574], [3.237987, 2.611723, 5.907268], [3.204569, 2.611723, 13.710005], [3.171151, 2.611723, 21.512742], [-0.0, 0.0, 0.0], [5.490582, 0.0, 7.802737], [5.457164, 0.0, 15.605474], [2.728582, 2.762, 7.802737], [2.695164, 2.762, 15.605474], [5.507291, 0.0, 3.901368], [5.473873, 0.0, 11.704105], [5.440455, 0.0, 19.506842], [2.745291, 2.762, 3.901368], [2.711873, 2.762, 11.704105], [2.678455, 2.762, 19.506842], [2.805157, 5.285687, 1.939254], [2.771739, 5.285687, 9.741991], [2.738321, 5.285687, 17.544728], [5.464134, 2.523687, 1.962115], [5.430716, 2.523687, 9.764852], [5.397298, 2.523687, 17.567589], [2.685426, 0.238313, 5.863483], [2.652008, 0.238313, 13.66622], [0.026448, 3.000313, 5.840622], [-0.00697, 3.000313, 13.643359], [-0.040388, 3.000313, 21.446096], [1.083161, 1.672086, 23.515683], [1.08276, 1.672034, 31.7462], [1.082359, 1.671982, 39.976717], [3.735953, 1.147849, 23.515216], [3.735552, 1.147797, 31.745733], [3.735151, 1.147745, 39.97625], [3.827953, 1.147862, 6e-05], [1.604047, 4.376125, 23.515096], [1.603646, 4.376073, 31.745613], [1.603245, 4.376021, 39.97613], [4.256838, 3.851887, 23.514629], [4.256437, 3.851835, 31.745146], [4.256036, 3.851783, 39.975663], [4.255635, 3.851731, 48.20618], [5.431666, 5.523401, 25.614665], [5.431265, 5.523349, 33.845182], [5.430864, 5.523297, 42.075699], [2.66989, 2.762405, 25.530828], [2.669489, 2.762353, 33.761345], [2.669088, 2.762301, 41.991862], [1.521735, 1.066075, 27.629829], [1.521334, 1.066023, 35.860346], [1.520933, 1.065971, 44.090863], [4.3417, 1.58658, 27.630355], [4.341299, 1.586528, 35.860872], [4.340898, 1.586476, 44.091389], [0.997898, 3.937342, 27.630473], [0.997497, 3.93729, 35.86099], [0.997096, 3.937238, 44.091507], [3.817864, 4.457847, 27.630999], [3.817463, 4.457795, 35.861516], [3.817062, 4.457743, 44.092033], [5.432334, 0.000573, 21.415646], [5.431933, 0.000521, 29.646163], [5.431532, 0.000469, 37.87668], [5.431131, 0.000417, 46.107197], [2.669708, 2.761517, 29.73], [2.669307, 2.761465, 37.960517], [2.668906, 2.761413, 46.191034], [5.432, -1.3e-05, 23.515156], [5.431599, -6.5e-05, 31.745673], [5.431198, -0.000117, 39.97619], [2.67, 2.761987, 23.515156], [2.669599, 2.761935, 31.745673], [2.669198, 2.761883, 39.97619], [2.762, 2.762, 0.0], [5.431799, -3.9e-05, 27.630414], [5.431398, -9.1e-05, 35.860931], [5.430997, -0.000143, 44.091448], [2.669799, 2.761961, 27.630414], [2.669398, 2.761909, 35.860931], [2.668997, 2.761857, 44.091448], [2.669909, -2.9e-05, 25.573001], [2.669508, -8.1e-05, 33.803518], [2.669107, -0.000133, 42.034035], [5.431674, 2.762436, 25.572651], [5.431273, 2.762384, 33.803168], [5.430872, 2.762332, 42.033685], [2.670091, 2e-06, 21.45731], [2.66969, -5e-05, 29.687827], [2.669289, -0.000102, 37.918344], [2.668888, -0.000154, 46.148861], [5.431925, 2.761486, 29.688178], [5.431524, 2.761434, 37.918695], [5.431123, 2.761382, 46.149212]]}, "structure_after_relaxing_A": {"symbols": ["O", "O", "O", "O", "O", "O", "O", "O", "O", "O", "O", "O", "O", "O", "O", "O", "O", "O", "O", "O", "O", "O", "O", "O", "O", "O", "O", "O", "O", "O", "O", "O", "O", "Hf", "Hf", "Hf", "Ti", "Ti", "Ti", "Ti", "Ti", "Hf", "Hf", "Hf", "Ca", "Ca", "Ca", "Ca", "Ca", "Ca", "Ca", "Ca", "Ca", "Ca", "Ca", "O", "O", "O", "O", "O", "O", "O", "O", "O", "O", "O", "O", "O", "O", "O", "O", "O", "O", "O", "O", "O", "O", "O", "O", "O", "O", "O", "O", "O", "O", "O", "O", "O", "O", "O", "O", "O", "O", "O", "Hf", "Hf", "Hf", "Ti", "Ti", "Ti", "Ti", "Ti", "Ti", "Ti", "Hf", "Hf", "Hf", "Sr", "Sr", "Sr", "Pb", "Pb", "Pb", "Sr", "Sr", "Sr", "Sr", "Pb", "Pb", "Pb"], "cell": [[5.524, 0.0, 0.0], [0.0, 5.524, 0.0], [-0.093203, -0.000169, 48.206707]], "positions": [[1.072027, 1.662585, 48.010956], [1.144023, 1.660977, 7.430006], [1.108652, 1.662273, 15.223196], [3.817409, 1.166321, 8.175309], [3.772354, 1.162918, 15.974757], [1.63797, 4.385065, 47.997299], [1.639755, 4.357679, 7.430165], [1.602935, 4.361159, 15.245545], [4.313142, 3.863023, 8.175468], [4.279057, 3.864967, 15.988665], [0.44961, 0.120568, 2.002077], [0.459277, 0.150277, 9.808637], [0.39948, 0.183333, 17.612676], [2.304591, 2.876902, 1.907907], [2.219178, 2.912277, 9.698206], [2.191022, 2.89116, 17.49641], [1.076953, 1.580779, 4.262644], [1.038701, 1.595679, 12.076678], [0.949429, 1.643718, 19.87326], [3.916024, 1.073581, 3.527868], [3.889314, 1.101023, 11.331375], [3.825886, 1.099046, 19.193593], [1.577753, 4.411103, 4.266482], [1.534433, 4.422977, 12.076836], [1.47549, 4.427123, 19.746609], [4.441814, 3.894927, 3.536737], [4.385046, 3.928321, 11.331533], [4.314468, 3.955651, 19.18276], [4.998846, 5.36586, 5.79625], [4.964469, 5.373723, 13.599574], [3.245031, 2.602413, 5.911737], [3.204569, 2.611723, 13.710005], [3.050363, 2.769492, 21.546269], [0.018105, -0.071903, -0.009243], [5.490582, -0.0, 7.802737], [5.449417, 0.008994, 15.604281], [2.728582, 2.762, 7.802737], [2.693014, 2.761003, 15.602766], [5.500235, -0.011663, 3.901128], [5.473873, 0.0, 11.704105], [5.452533, -0.001359, 19.503307], [2.760514, 2.755203, 3.914057], [2.711873, 2.762, 11.704105], [2.645947, 2.747479, 19.501819], [2.787008, 5.288285, 1.90221], [2.771739, 5.285687, 9.741991], [2.723252, 5.283277, 17.554185], [5.480721, 2.497062, 1.938432], [5.430716, 2.523687, 9.764852], [5.388946, 2.547694, 17.600922], [2.68407, 0.230643, 5.859053], [2.652008, 0.238313, 13.66622], [0.034567, 2.995378, 5.832054], [-0.00697, 3.000313, 13.643359], [-0.094939, 2.987048, 21.530839], [1.074793, 1.693757, 23.200769], [1.08276, 1.672034, 31.7462], [1.076483, 1.681386, 39.963954], [3.716332, 1.165023, 23.66942], [3.735552, 1.147797, 31.745733], [3.736307, 1.159142, 39.993049], [3.867397, 1.160282, 0.254811], [1.546441, 4.348671, 23.392022], [1.603646, 4.376073, 31.745613], [1.603681, 4.386252, 39.957823], [4.24615, 3.885367, 23.664404], [4.256437, 3.851835, 31.745146], [4.249869, 3.861708, 39.990907], [4.256151, 3.843624, 48.508694], [5.578801, 5.526688, 25.614978], [5.431265, 5.523349, 33.845182], [5.482845, 5.520731, 42.071937], [2.490214, 2.763406, 25.52866], [2.669489, 2.762353, 33.761345], [2.606519, 2.775348, 41.990736], [1.539209, 1.047526, 27.689317], [1.521334, 1.066023, 35.860346], [1.489666, 1.112643, 44.142309], [4.335882, 1.55903, 27.576525], [4.341299, 1.586528, 35.860872], [4.336102, 1.607683, 44.00201], [0.998251, 3.918427, 27.674158], [0.997497, 3.93729, 35.86099], [1.022206, 3.991015, 44.173263], [3.843787, 4.430003, 27.575307], [3.817463, 4.457795, 35.861516], [3.810583, 4.477592, 44.02598], [5.140365, -0.142536, 21.466296], [5.402862, -0.007251, 29.646588], [5.431532, 0.000469, 37.87668], [5.253542, 0.054067, 46.101288], [2.700737, 2.768525, 29.727734], [2.669307, 2.761465, 37.960517], [2.878949, 2.721029, 46.188743], [5.41829, 0.070084, 23.51527], [5.431599, -6.5e-05, 31.745673], [5.430721, 0.006246, 39.974712], [2.707068, 2.801929, 23.486764], [2.669599, 2.761935, 31.745673], [2.663284, 2.772482, 39.977129], [2.710661, 2.722289, 0.023199], [5.457751, 0.004071, 27.628096], [5.431398, -9.1e-05, 35.860931], [5.40671, 0.00815, 44.086437], [2.678058, 2.751788, 27.623282], [2.669398, 2.761909, 35.860931], [2.665971, 2.780007, 44.094749], [2.677254, -0.022225, 25.591554], [2.669508, -8.1e-05, 33.803518], [2.655209, 0.025937, 42.030549], [5.497755, 2.811723, 25.577919], [5.431273, 2.762384, 33.803168], [5.450607, 2.778455, 42.022055], [2.635867, 0.142428, 21.531479], [2.686177, -0.018108, 29.690898], [2.669289, -0.000102, 37.918344], [2.662125, 0.032798, 46.113403], [5.424923, 2.760948, 29.689516], [5.431524, 2.761434, 37.918695], [5.372336, 2.708731, 46.124703]]}}, "run_times": ["r²SCAN relaxation of a strained layer in the DFT code, 4 runs (20 atoms): 53 to 103 s each on 16 vCPUs (AMD EPYC, Intel Xeon).", "r²SCAN bands and permittivity of a strained layer in the DFT code, 2 runs (20 atoms): 67 to 109 s each on 16 vCPUs (AMD EPYC).", "r²SCAN, HSE06, dielectric-dependent hybrid and spin–orbit levels of a strained layer in the DFT code, 2 runs (20 atoms): 213 to 250 s each on 16 vCPUs (AMD EPYC, Intel Xeon).", "r²SCAN relaxation of the superlattice (120 atoms): 467 s on 16 vCPUs (Intel Xeon)."]}